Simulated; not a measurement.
{"formula": "Rb2AuBr5", "space_group": "I4mm", "property": "Bader charges", "method": {"name": "r²SCAN+rVV10, with Bader's analysis of the density", "program": "our DFT code", "known_error": "In our tests on over 100 crystals, our DFT code's and VASP's mean charges of an element differed by 0.01 e in the median, and by about 0.3 e at most, in perchlorates, where our DFT code's match a calculation with all the electrons."}, "notes": ["Sites are numbered by element in the order of the structure's list, and are given only where an element's atoms differ by 0.05 e or more.", "A Bader charge is not an oxidation state: in a salt it's usually smaller, and in an alloy it also counts how the atoms share the space.", "Our own script averages the atoms' charges, and gives any maximum of the density on a bond between two like atoms of a non-metal or metalloid to those atoms.", "The values leave out spin–orbit coupling."], "caution": "The crystal's structure or ground state is in some doubt; see the notes after the results.", "structure": {"cell": {"a": 7.78, "c": 9.056}, "sites": [["Rb", "4b", 0, 0.5, 0], ["Au", "2a", 0, 0, 0.2343], ["Br", "2a", 0, 0, 0.894], ["Br", "8c", 0.2255, 0.2255, 0.2539]], "relaxed_in": "r²SCAN+rVV10", "starting_structure": "a calculated one from the Alexandria database"}, "values": {"mean_charges_e": {"Rb": 0.86, "Au": 0.46, "Br": -0.44}, "charges_of_unlike_sites_e": {"Br1": -0.54, "Br2": -0.41}, "mean_basin_volumes_Å3": {"Rb": 28.8, "Au": 22.5, "Br": 36.5}}, "ground_state": {"method": "r²SCAN+rVV10", "program": "our DFT code", "energy_above_hull_meV_per_atom": 28, "magnetic_order": "none"}, "notes_on_the_results": {"notes": ["The basins leave out 4% of the cell, where the density is under 0.001 electrons per bohr³.", "The remaining notes are on the crystal's structure and ground state.", "In our tests on compounds of Rh, Ir, Pd, Pt or Au with oxygen or a halogen, so narrow a gap in r²SCAN+rVV10 was typically 45 to 65% narrower than HSE06's, which may itself be too wide."]}, "run_times": {"this_property": ["Our DFT code, r²SCAN+rVV10 single point with Bader charges (8 atoms, 128 k-points): 19 s on 4 vCPUs (Intel Xeon)."]}}